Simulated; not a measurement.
{"formula": "Mo2CrPd8", "space_group": "C2/m", "property": "relaxed structure and formation energy", "method": {"name": "r²SCAN", "program": "dft", "known_error": "On magnetic metals in our tests, it missed measured formation enthalpies by 0.08 eV per atom and volumes by 2% on average. Its competing phases and elements may have used any of our builds. Put on one zero, their energies agreed within 0.13 meV per atom in nine of ten, but about one magnetic run in fifty ended in another state."}, "notes": ["A learned potential took the relaxation's first steps, and DFT finished it. No distortion of lower symmetry was looked for, except any that an order of spins or orbitals brings, so the crystal may be unstable against one.", "The hull is built from a list of measured and predicted phases of these elements, in the same method. Most of those were relaxed by a learned potential and then loosely by DFT, which in a few left the potential's cell as it was.", "In our tests the cohesive energies of 22 transition metals missed by 0.4 eV per atom on average, and a compound carries its elements' errors in proportion.", "The states at the Fermi level are averaged over about 0.1 eV.", "A label such as Pd1 counts that element's sites, in the structure's order.", "The formation energy is relative to bcc Mo, antiferromagnetic bcc Cr and fcc Pd (ferromagnetic in r²SCAN, unlike the real metal; the moments lower that metal by about 10 meV per Pd atom).", "Our list of phases has no other structure of this formula, so none was compared.", "r²SCAN puts the magnetic metals Cr, Fe and Co too low in energy beside many of their compounds, so one that has been made can seem unstable, most of all where that element is among its competing phases. In our tests, the formation energies of CoSb, Co₂P, Zr₂Co, HfCo₂, FeGe, FeSi and Cr₃Si lay about 0.1 to 0.2 eV per atom above measured ones, but those of Pt's alloys with Cr or Fe (CrPt₃, FePt, FePt₃ and Fe₃Pt) lay about as far below.", "r²SCAN can give a metal moments that are too large, or that the real one lacks, and can choose the wrong order."], "structure": {"cell": {"a": 14.171, "b": 3.881, "c": 6.162, "beta": 104.74}, "sites": [["Mo", "4i", 0.2715, 0, 0.375], ["Cr", "2a", 0, 0, 0], ["Pd", "4i", 0.0925, 0, 0.4522], ["Pd", "4i", 0.1825, 0, 0.9132], ["Pd", "4i", 0.3619, 0, 0.8151], ["Pd", "4i", 0.4528, 0, 0.2701]], "relaxed_in": "r²SCAN", "before_relaxation": {"source": "a calculated one from the Alexandria database", "space_group": "C2/m", "cell": {"a": 14.257, "b": 3.915, "c": 6.202, "beta": 104.59}, "sites": [["Mo", "4i", 0.2715, 0, 0.3731], ["Cr", "2a", 0, 0, 0], ["Pd", "4i", 0.0925, 0, 0.4519], ["Pd", "4i", 0.182, 0, 0.9131], ["Pd", "4i", 0.362, 0, 0.8144], ["Pd", "4i", 0.4532, 0, 0.2681]]}}, "values": {"formation_energy_eV_per_atom": -0.084, "energy_above_hull_meV_per_atom": 26, "cohesive_energy_eV_per_atom": 4.41, "band_gap_eV": 0.0, "states_at_fermi_level_per_eV_per_atom": 0.77, "unenhanced_sommerfeld_coefficient_mJ_per_K2_per_mol_of_atoms": 1.82, "density_g_per_cm3": 11.1, "volume_Å3_per_atom": 14.9, "magnetic_order": "antiferromagnetic", "kind_of_order_is_decided_in_this_method": true, "net_moment_μB_per_formula_unit": 0.0, "dimensions_of_bonding": 3, "is_polar": false, "nearest_neighbours_Å": {"Mo–Mo": 2.64, "Mo–Pd": 2.69, "Pd–Pd": 2.73, "Cr–Pd": 2.75}, "neighbours": {"Mo": "2 Mo at 2.64 Å and 10 Pd at 2.69 to 2.82 Å [cuboctahedron]", "Cr": "12 Pd at 2.75 to 2.79 Å [cuboctahedron]", "Pd1": "3 Mo (1 at 2.70 and 2 at 2.75 Å), 8 Pd at 2.73 to 2.83 Å and 1 Cr at 2.76 Å [cuboctahedron]", "Pd2": "8 Pd (4 at 2.74, 3 at 2.76 and 1 at 2.80 Å), 1 Cr at 2.77 Å and 3 Mo (1 at 2.80 and 2 at 2.82 Å) [cuboctahedron]", "Pd3": "3 Mo (1 at 2.69 and 2 at 2.75 Å), 7 Pd at 2.73 to 2.81 Å and 2 Cr at 2.79 Å [cuboctahedron]", "Pd4": "2 Cr at 2.75 Å, 9 Pd at 2.76 to 2.81 Å and 1 Mo at 2.80 Å [cuboctahedron]"}, "shortest_distances_of_other_pairs_Å": {"Cr–Cr": 3.88, "Mo–Cr": 3.95}, "lowest_mixture_of_other_formulas": [{"formula": "MoPd2", "space_group": "Immm", "share_of_atoms": 0.5, "formation_energy_eV_per_atom": -0.079, "structure_is_from": "the Materials Project"}, {"formula": "CrPd3", "space_group": "Pm-3m", "share_of_atoms": 0.364, "formation_energy_eV_per_atom": -0.161, "structure_is_from": "the Materials Project"}, {"formula": "MoPd8", "space_group": "I4/mmm", "share_of_atoms": 0.136, "formation_energy_eV_per_atom": -0.092, "structure_is_from": "Alexandria"}], "energy_above_that_mixture_meV_per_atom": 26}, "run_times": {"relaxation_and_ground_state": ["The learned potential PET-OMat, first guess at the structure, which DFT may not use (11 atoms): 7 s on 4 vCPUs (Intel Xeon).", "r²SCAN single point (11 atoms, 72 k-points, spin-polarised): 15 s on 4 vCPUs (AMD EPYC).", "r²SCAN single point, 13 runs (spin-polarised): from 9 s (11 atoms, 360 k-points, light settings) to 60 s (22 atoms, 288 k-points) on 16 vCPUs (AMD EPYC), summing to 5.4 min.", "r²SCAN relaxation, 2 runs (spin-polarised, 5 steps): 19 s (11 atoms, 225 k-points) and 58 s (22 atoms, 120 k-points) on 16 vCPUs (AMD EPYC).", "r²SCAN single point with band energies, 2 runs (22 atoms, 288 k-points, bands at 185 k-points, spin-polarised): 2.1 min each on 16 vCPUs (AMD EPYC).", "Together these used 2.9 vCPU-hours."]}}